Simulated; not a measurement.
{"formula": "K2Fe(HPO4)(H2PO4)F2", "space_group": "P2_1", "property": "orbital make-up of the electronic states", "method": {"name": "r²SCAN+U (U = 2.5 eV on Fe), with Löwdin's projections of the states", "program": "our DFT code", "known_error": "In our tests on eleven compounds of Cr to Ni, VASP's U, which acts on other orbitals than our DFT code's, gave the d states 1 to 9 points more of the valence edge, in one made the lowest empty state another band's, and moved the d states' centre up by up to 0.4 eV and the anion's p down by up to 0.6 in the five where those were compared, while another choice of orbitals often changes a share by 10 to 60% of itself."}, "notes": ["Our DFT code projects the states on free atoms' orbitals, made orthogonal by Löwdin's method, and our own script averages over energy, so counts and shares are approximate.", "A shell's centre is the mean energy of the middle 80% of its filled states, over all its element's atoms, and its marks are the means around their 10% and 90% points. Its count includes its share of the bonds, so a formally empty shell has one too.", "What a shell has below the lowest energy that is counted, as in the 2s bands of N, O and F, is left out, so its count can be short.", "Energies are from the valence-band top, and states are counted down to −12 eV, or −17 for K 3p. A shell may have gaps between its marks, so its centre is a mean and needn't be a level. Weight in a distant band can pull a mark far out, and the centre too.", "The U lowers the filled states of the shell that it acts on and raises the empty ones, so these figures depend on its size.", "The shares of the highest filled and the lowest empty state are means over any states that are degenerate with them. Those within 0.3 eV can differ, since a flatter band nearby can outweigh that state.", "The rest of the states lies in shells that aren't named, such as most elements' outer s, or in no orbital, as between the atoms. Most metals' empty p shells aren't projected on, so their neighbours' counts and shares take in part of that weight.", "The remaining notes are on the crystal's structure and ground state.", "In our tests on oxides, the gap in r²SCAN with a U missed measured ones by 0.5 eV on average, and was about as often too wide as too narrow.", "r²SCAN+U can choose the wrong magnetic order, or give one to a crystal that really has none."], "caution": "The crystal's structure or ground state is in some doubt; see the notes after the results.", "structure": {"cell": {"a": 4.796, "b": 8.317, "c": 10.842, "beta": 92.8}, "sites": [["K", "2a", 0.0038, 0, 0.0834], ["K", "2a", 0.0088, 0.2958, 0.5806], ["Fe", "2a", -0.0019, 0.8949, 0.7498], ["H", "2a", 0.4553, 0.7424, 0.9765], ["H", "2a", 0.4573, 0.553, 0.4776], ["H", "2a", 0.4858, 0.8844, 0.2472], ["P", "2a", 0.4879, 0.637, 0.1631], ["P", "2a", 0.4821, 0.6536, 0.6658], ["O", "2a", 0.2584, 0.2045, 0.2578], ["O", "2a", 0.2537, 0.0902, 0.7599], ["O", "2a", 0.2684, 0.5086, 0.1401], ["O", "2a", 0.2669, 0.786, 0.6424], ["O", "2a", 0.3448, 0.7854, 0.2213], ["O", "2a", 0.346, 0.5054, 0.7214], ["O", "2a", 0.4021, 0.1036, 0.4647], ["O", "2a", 0.401, 0.1937, 0.9658], ["F", "2a", 0.1816, 0.4892, 0.3982], ["F", "2a", 0.1806, 0.8067, 0.9007]], "relaxed_in": "r²SCAN+U (U = 2.5 eV on Fe)", "starting_structure": "a calculated one from the Materials Project"}, "values": {"filled_shells": {"K 3p": {"electrons_per_atom": 6.0, "centre_eV": -10.78, "lower_mark_eV": -10.9, "upper_mark_eV": -10.7}, "Fe 3d": {"electrons_per_atom": 5.5, "centre_eV": -5.65, "lower_mark_eV": -7.2, "upper_mark_eV": -1.9}, "H 1s": {"electrons_per_atom": 0.4, "centre_eV": -7.64, "lower_mark_eV": -9.1, "upper_mark_eV": -4.2}, "P 3p": {"electrons_per_atom": 1.1, "centre_eV": -5.22, "lower_mark_eV": -8.0, "upper_mark_eV": -2.5}, "O 2p": {"electrons_per_atom": 5.1, "centre_eV": -2.92, "lower_mark_eV": -7.2, "upper_mark_eV": -0.6}, "F 2p": {"electrons_per_atom": 5.7, "centre_eV": -2.63, "lower_mark_eV": -4.6, "upper_mark_eV": -1.7}}, "shares_within_0.3_eV_of_the_valence_band_top_percent": {"O 2p": 93, "Fe 3d": 4, "F 2p": 1, "the rest": 2}, "shares_within_0.3_eV_of_the_conduction_band_bottom_percent": {"Fe 3d": 92, "O 2p": 4, "F 2p": 3, "the rest": 1}, "shares_of_the_highest_filled_state_percent": {"O 2p": 91, "Fe 3d": 7, "the rest": 2}, "shares_of_the_lowest_empty_state_percent": {"Fe 3d": 93, "O 2p": 4, "P 3p": 1, "F 2p": 1, "the rest": 1}, "other_spins_edge_below_the_valence_band_top_eV": 0.13, "other_spins_edge_above_the_conduction_band_bottom_eV": 3.01, "top_and_bottom_have_opposite_spins": true}, "ground_state": {"method": "r²SCAN+U", "program": "our DFT code", "energy_above_hull_meV_per_atom": 0, "magnetic_order": "ferromagnetic", "kind_of_order_is_decided_in_this_method": false}, "notes_on_the_results": {"notes": ["The highest energy at which K 3p holds most of the states is −10.65 eV, and the next band begins 1.35 eV above that.", "The remaining notes are on the crystal's structure and ground state.", "The magnetic order is undecided, since the lowest states are too close to rank with confidence.", "The gap depends on the order: in r²SCAN+U and on the same k-points, another state, with opposed spins and no net moment, has a gap that is 0.10 eV wider."]}, "run_times": {"this_property": ["Our DFT code, r²SCAN+U single point with density of states (36 atoms, 54 k-points, 420-point k-mesh for the density of states, spin-polarised): 9.1 min on 16 vCPUs (Intel Xeon)."]}}